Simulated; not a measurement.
{"material": "amorphous La₇₆Sc₂₄ oxide", "nominal_atomic_percent": {"La": 30.4, "O": 60.0, "Sc": 9.6}, "how_its_cells_were_made": "The learned potential PET-MAD-S 1.6 cooled 6 melts of about 100 atoms (starting temperature 3800 to 4300 K) at 88 to 250 K/ps, with its pressure corrected to DFT's, to 45% of their starting temperature, and then to 300 K in a few ps. VASP, in r²SCAN+rVV10 without spin, then relaxed each glass's atoms and volume at 0 K. Springs kept the hot anions from pairing. So fast a quench leaves more disorder than a real glass has, and the composition may really crystallise or unmix.", "cell": "Number 2 of 6. One cell's values scatter about the glass's.", "atoms_in_the_cell": {"La": 31, "O": 60, "Sc": 9}, "structure": {"method": "A learned potential's quench, last relaxed in r²SCAN+rVV10 by our DFT code.", "cubic_cell_side_angstrom": 11.756, "positions_angstrom": {"La": [[7.87, 10.7, 3.59], [9.76, 0.23, 0.92], [7.62, 10.96, 9.11], [8.12, 5.36, 5.74], [2.77, 7.7, 9.23], [1.91, 10.5, 11.68], [5.57, 5.25, 11.52], [2.93, 6.31, 5.39], [1.53, 9.77, 6.14], [11.32, 0.76, 9.4], [5.33, 8.5, 6.62], [0.71, 0.33, 3.2], [7.71, 2.59, 10.6], [3.12, 3.18, 1.7], [2.0, 4.19, 8.83], [11.13, 9.21, 9.05], [4.39, 0.03, 4.03], [0.34, 6.79, 0.21], [0.39, 4.29, 3.76], [0.06, 3.1, 0.12], [5.47, 11.75, 0.63], [5.57, 7.87, 2.98], [3.76, 11.31, 8.73], [6.55, 2.0, 6.83], [9.19, 5.01, 1.81], [9.42, 5.55, 9.5], [8.61, 8.57, 0.15], [2.5, 2.38, 5.9], [9.15, 2.39, 4.06], [10.84, 8.31, 3.45], [9.96, 11.66, 6.13]], "O": [[2.78, 11.03, 2.31], [3.92, 8.37, 1.38], [9.85, 1.87, 11.01], [6.94, 8.8, 4.86], [3.2, 4.28, 4.45], [0.34, 0.55, 0.76], [5.32, 6.19, 4.6], [4.97, 4.44, 2.14], [10.0, 7.11, 1.59], [6.24, 1.27, 9.3], [3.29, 9.33, 7.52], [5.88, 10.52, 7.65], [0.98, 8.58, 10.59], [3.21, 1.94, 8.23], [11.66, 3.0, 8.87], [7.13, 3.65, 3.63], [1.22, 4.73, 6.5], [0.8, 9.84, 3.99], [9.95, 7.56, 10.24], [9.85, 4.81, 4.11], [9.21, 9.82, 1.89], [1.14, 4.73, 1.62], [2.42, 0.12, 5.35], [11.66, 10.93, 7.34], [4.75, 2.07, 5.3], [10.57, 3.02, 2.14], [9.72, 10.62, 10.55], [9.53, 9.72, 4.93], [8.57, 3.15, 6.3], [5.77, 10.39, 2.61], [3.77, 0.46, 10.95], [1.77, 2.31, 3.41], [0.66, 6.69, 4.55], [0.65, 7.77, 7.46], [4.85, 1.55, 2.39], [7.16, 7.05, 7.27], [1.38, 11.14, 9.56], [6.0, 4.3, 6.57], [7.48, 4.13, 0.63], [5.38, 2.7, 11.71], [10.15, 5.1, 7.36], [10.05, 0.34, 3.4], [6.61, 7.32, 0.81], [5.03, 7.04, 10.1], [4.01, 6.48, 7.45], [6.66, 9.94, 11.11], [2.42, 3.04, 11.09], [1.53, 5.86, 10.15], [7.52, 1.21, 1.18], [9.8, 7.18, 5.67], [4.47, 4.29, 9.42], [7.22, 4.78, 9.57], [9.39, 1.23, 8.05], [9.02, 9.8, 7.69], [7.62, 0.64, 5.19], [10.39, 4.89, 11.48], [11.21, 2.19, 5.58], [0.9, 8.52, 1.69], [3.58, 8.61, 4.46], [3.76, 9.54, 10.44]], "Sc": [[5.17, 8.52, 11.43], [5.63, 5.46, 8.23], [10.41, 3.06, 7.2], [8.52, 8.54, 6.23], [6.37, 2.88, 1.88], [5.22, 4.2, 4.41], [2.45, 9.09, 2.76], [11.53, 6.33, 6.39], [4.13, 2.35, 10.16]]}}, "density": {"method": "The volume that VASP's r²SCAN+rVV10 gave after the learned potential's quench.", "known_error": "It was 4% from the measured density (root mean square) in 45 oxide glasses and dense films.", "g_per_cm3": 5.79}, "thermal_conductivity": {"method": "Calculated by the harmonic theory of Allen and Feldman, in r²SCAN+rVV10 without spin, by our plane-wave PAW DFT code. That relaxed the cell's atoms again at its volume, to 0.003 eV/Å, and found its force constants by perturbation theory, at 500 eV and Γ. They were interpolated to 4×4×4 wavevectors, with the long-ranged forces of the Born charges. A mode's diffusivity sums its couplings to the others by the heat flux, and we gave that sum's delta function a Gaussian's standard deviation of 0.85 meV, which is four spacings of the lower half of the modes. The modes have Bose–Einstein statistics, and the structure is frozen at every temperature. Anharmonicity, the long free paths of sound waves, any electrons' heat and a film's interfaces are left out.", "known_error": "It usually reads low, and it failed its check on films. For about 55 bulk oxide glasses at room temperature, it gave a median 0.8 of the measured value, and 0.65 to 1.1 for eight in ten. About a quarter of those were measured as diffusivities, which we multiplied by our own heat capacities. For 19 oxide and nitride films the median was 0.8 too, but that range was 0.5 to 1.6, and it predicted the changes between one laboratory's films no better than assuming none. In–Zn and In–Ga–Zn oxides read 0.45 to 0.75, and no oxide of Hf or Zr could be checked. Other temperatures are nearly unchecked, and the cold values can be much lower still, as Si₃N₄'s was at 100 K.", "at_300_k_w_per_m_k": 0.751, "along_x_y_and_z_at_300_k_w_per_m_k": [0.71, 0.797, 0.747], "by_temperature_w_per_m_k": {"100 K": 0.426, "150 K": 0.567, "200 K": 0.657, "250 K": 0.714, "300 K": 0.751, "400 K": 0.795, "500 K": 0.817, "600 K": 0.83}}, "dielectric_response": {"method": "Perturbation theory in r²SCAN+rVV10 by our DFT code, on a shifted 2×2×2 mesh, with the ions' part from the harmonic modes at Γ. One soft mode can dominate that part in a cell.", "known_error": "These weren't themselves checked against measurements. In 356 oxide cells both constants were a median 2% above those of a method in VASP, whose static constant erred by about 25% against measured oxides. That one was 1.6 to 1.8 times too high for five of nine films with much La or Zr, and only 0.4 to 0.6 of the four highest measured constants, those of Nb₂O₅, SrTa₂O₆, LaLuO₃ and a bismuth borate.", "electronic_dielectric_constant": 4.3, "static_dielectric_constant": 24.3, "mean_born_charges_e": {"La": 4.07, "O": -2.64, "Sc": 3.59}}, "notes_on_the_results": {"remarks": ["1 of the 6 melts showed Bragg peaks at first, and ended amorphous only when cooled again, faster."]}, "run_times": ["r²SCAN+rVV10 relaxation, perturbation theory with a field and Allen–Feldman sums in our DFT code (100 atoms): 749 s on 16 vCPUs (AMD EPYC)."]}